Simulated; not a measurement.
{"formula": "Y3Ni6Sn5", "space_group": "Immm", "property": "optical response and colour of a metal", "method": {"name": "r²SCAN", "program": "dft", "known_error": "In our tests on 21 metals, its reflectance near 633 nm missed the measured one by 4 percentage points in the median, but by 19 to 28 in copper, TiN and AuAl₂, and in an earlier test by 38 in VN."}, "notes": ["The spectrum is that of independent particles, without local fields or spin–orbit coupling. The free electrons' damping isn't calculated, but taken as 0.1 eV. The transitions between bands are smeared by 0.1 eV, and their lifetimes, which would smooth peaks and dips, are left out.", "A reflectance is a flat surface's at normal incidence, and the colour is that of its mirror reflection in daylight. They and ε are means over polarisations. The film is free-standing and has that mean ε, and the sunlight is AM1.5G. The sphere is far smaller than the wavelength, and a value for a range is a mean over photon energy.", "The lowest plasmon is taken as the first energy at which ε₁ rises through zero with an ε₂ under 2, or under 5 if that zero is sharp. The strongest peak of energy loss can lie far higher. Over 8 eV ε₁ often grazes zero, so the plasmon can be many eV wide, and another zero could have counted. Its energy hasn't been tested against measurement."], "structure": {"cell": {"a": 4.314, "b": 9.609, "c": 12.29}, "sites": [["Y", "2a", 0, 0, 0], ["Y", "4i", 0, 0, 0.3121], ["Ni", "4h", 0, 0.1822, 0.5], ["Ni", "8l", 0, 0.2782, 0.1151], ["Sn", "2d", 0.5, 0, 0.5], ["Sn", "8l", 0, 0.3411, 0.3305]], "relaxed_in": "r²SCAN", "starting_structure": "a calculated one from the Alexandria database"}, "values": {"unscreened_plasma_energy_of_free_electrons_eV": 3.36, "least_unscreened_plasma_energy_over_polarisations_eV": 2.97, "polarisation_of_plasmon_and_onset": "along a", "lowest_plasmon_eV": 14.46, "interband_onset_eV": null, "reflectance_percent": {"450 nm": 43, "550 nm": 44, "633 nm": 49, "650 nm": 50}, "permittivity_at_633_nm": {"ε1": -0.57, "ε2": 14}, "interband_ε2": {"0.5 eV": 56, "0.75 eV": 41, "1 eV": 32, "1.25 eV": 26, "1.5 eV": 18, "2 eV": 13, "3 eV": 12, "5 eV": 9.6}, "plasmonic_quality_−ε1/ε2_at_633_nm": 0.04, "colour_CIELAB": {"L*": 73, "a*": 2, "b*": 2, "C*": 3}, "sunlight_absorbed_by_an_opaque_piece_percent": 45, "daylight_through_a_10_nm_film_percent": 33, "width_of_hyperbolic_range_eV": 0.0, "absorption_of_a_small_sphere_in_water_um2_per_um3": {"400 to 700 nm": 17, "700 to 1350 nm": 6.6}, "mean_interband_ε2_from_800_to_2500_nm": 32}, "ground_state": {"method": "r²SCAN", "program": "dft", "energy_above_hull_meV_per_atom": 17, "magnetic_order": "none"}, "notes_on_the_results": {"notes": ["The free electrons' plasma energy is 3.36 eV (3.8 along a, 3.3 along b and 3.0 along c). The plasmon is given for light polarised along a, where the crystal conducts best. That polarisation's ε₁ first rises through zero at 1.08 eV, but with an ε₂ of 21 that is too damped to count as a plasmon. The lowest zero that is sharp, or has little loss, is the plasmon at 14.46 eV.", "For light polarised along a, the ε₂ of the transitions between bands is already over 1 at 0.3 eV, the lowest energy that is looked at, so no onset is given. A clear window, in which it stays under 1 just above the plasmon, is looked for only where the plasmon lies under 5 eV.", "At 633 nm, by axis, ε is 4.0 + 14i along a, −3.3 + 16i along b and −2.3 + 12i along c. Depending on the polarisation, it reflects 43% along a, 55% along b and 49% along c, a contrast of 11 points by the unrounded values.", "The absorption of a small sphere of it in water has no strong, clear peak between 0.5 and 5 eV, but rises to 49 μm² per μm³ by 5 eV. The sphere's plasmon needs ε₁ near −3.5 and a small ε₂.", "From 3.26 eV to 4.70 eV, ε₁ is negative for one polarisation and positive for another, and that is the widest of several such stretches. But to count as hyperbolic it has to be larger in size than ε₂ in both, and no such range is 0.05 eV wide. Within that stretch it comes nearest at 3.94 eV, where ε is 2.1 + 15i along a, −1.5 + 10i along b and −0.16 + 9.0i along c."]}, "run_times": {"this_property": ["r²SCAN single point with independent-particle optics (14 atoms, 288 k-points, 144-point k-mesh for the optics, 228 bands, k·p interpolation between the k-points): 3.2 min on 4 vCPUs (AMD EPYC)."]}}